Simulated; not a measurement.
{"formula": "C14H12BNO8", "space_group": "P-1", "property": "electric field gradients and quadrupole couplings", "method": {"name": "r²SCAN+rVV10", "program": "dft", "known_error": "In our tests on 74 crystals, 83 quadrupole couplings of various elements lay typically 10% from the measured ones, and within 25% four times in five, though small ones can be far off."}, "notes": ["The gradients are for atoms at rest. Vzz is the tensor's principal value of largest size. A coupling is the size of eQVzz/h, for the isotope's tabulated quadrupole moment Q (Stone, IAEA, INDC(NDS)-0833, 2021). A site's number counts its element's sites in the structure's order.", "Our tests had no ²H, and no ¹⁴N in a molecule. Where water or a CH₃, NH₃ or NH₄ group turns, a measured coupling is an average, and can be far smaller.", "The remaining notes are on the crystal's structure and ground state.", "In a crystal of molecules, the gap in r²SCAN+rVV10 was typically 35 to 45% narrower than by G₀W₀ in our tests."], "caution": "Some of these results are doubtful; see the notes after them.", "structure": {"cell": {"a": 6.693, "b": 8.505, "c": 12.314, "alpha": 90.4, "beta": 102.98, "gamma": 97.31}, "sites": [["C", "2i", 0.0064, 0.0334, 0.2631], ["C", "2i", 0.0323, 0.1272, 0.3704], ["C", "2i", 0.0619, 0.2909, 0.5735], ["C", "2i", 0.1095, 0.7053, 0.5146], ["C", "2i", 0.1227, 0.7854, 0.6155], ["C", "2i", 0.2034, 0.1241, 0.4581], ["C", "2i", 0.1978, 0.3151, 0.9441], ["C", "2i", 0.2192, 0.2059, 0.559], ["C", "2i", 0.2624, 0.4399, 0.0225], ["C", "2i", 0.2813, 0.6166, 0.5055], ["C", "2i", 0.2893, 0.1259, 0.0779], ["C", "2i", 0.3403, 0.4002, 0.1327], ["C", "2i", 0.3524, 0.2433, 0.1607], ["C", "2i", 0.4035, 0.1991, 0.6517], ["H", "2i", 0.0738, 0.3535, 0.652], ["H", "2i", 0.1339, 0.3319, 0.8568], ["H", "2i", 0.1564, 0.7424, 0.8529], ["H", "2i", 0.1724, 0.0729, 0.9098], ["H", "2i", 0.2559, 0.7803, 0.6832], ["H", "2i", 0.2952, 0.0007, 0.0909], ["H", "2i", 0.3262, 0.0577, 0.4496], ["H", "2i", 0.3279, 0.8929, 0.3193], ["H", "2i", 0.3845, 0.483, 0.4127], ["H", "2i", 0.3941, 0.4926, 0.1976], ["H", "2i", 0.3901, 0.7304, 0.1285], ["H", "2i", 0.4111, 0.2128, 0.2461], ["B", "2i", 0.2465, 0.6151, 0.9828], ["O", "2i", 0.1198, 0.9287, 0.2557], ["O", "2i", 0.1379, 0.9367, 0.8169], ["O", "2i", 0.1599, 0.631, 0.8736], ["O", "2i", 0.2626, 0.5442, 0.4088], ["O", "2i", 0.3155, 0.7454, 0.0522], ["O", "2i", 0.4254, 0.2663, 0.7428], ["O", "2i", 0.4301, 0.6123, 0.5852], ["O", "2i", 0.4641, 0.886, 0.3761], ["N", "2i", 0.2136, 0.165, 0.9729]], "relaxed_in": "r²SCAN+rVV10", "starting_structure": "a measured one from the Crystallography Open Database"}, "values": {"sites": {"C1": {"Vzz_1e21_V_per_m2": 3.67, "asymmetry": 0.25}, "C2": {"Vzz_1e21_V_per_m2": 2.48, "asymmetry": 0.39}, "C3": {"Vzz_1e21_V_per_m2": 3.96, "asymmetry": 0.1}, "C4": {"Vzz_1e21_V_per_m2": 1.98, "asymmetry": 0.72}, "C5": {"Vzz_1e21_V_per_m2": 4.15, "asymmetry": 0.1}, "C6": {"Vzz_1e21_V_per_m2": 4.24, "asymmetry": 0.18}, "C7": {"Vzz_1e21_V_per_m2": -3.58, "asymmetry": 0.92}, "C8": {"Vzz_1e21_V_per_m2": 2.06, "asymmetry": 0.65}, "C9": {"Vzz_1e21_V_per_m2": 3.65, "asymmetry": 0.58}, "C10": {"Vzz_1e21_V_per_m2": 3.76, "asymmetry": 0.78}, "C11": {"Vzz_1e21_V_per_m2": -3.58, "asymmetry": 0.92}, "C12": {"Vzz_1e21_V_per_m2": 4.61, "asymmetry": 0.05}, "C13": {"Vzz_1e21_V_per_m2": 3.03, "asymmetry": 0.09}, "C14": {"Vzz_1e21_V_per_m2": 3.59, "asymmetry": 0.81}, "H1": {"Vzz_1e21_V_per_m2": 2.84, "asymmetry": 0.03, "isotope": "2H", "quadrupole_coupling_size_MHz": 0.196, "highest_NQR_line_MHz": 0.148}, "H2": {"Vzz_1e21_V_per_m2": 2.82, "asymmetry": 0.06, "isotope": "2H", "quadrupole_coupling_size_MHz": 0.195, "highest_NQR_line_MHz": 0.149}, "H3": {"Vzz_1e21_V_per_m2": 3.27, "asymmetry": 0.06, "isotope": "2H", "quadrupole_coupling_size_MHz": 0.226, "highest_NQR_line_MHz": 0.173}, "H4": {"Vzz_1e21_V_per_m2": 1.72, "asymmetry": 0.22, "isotope": "2H", "quadrupole_coupling_size_MHz": 0.119, "highest_NQR_line_MHz": 0.096}, "H5": {"Vzz_1e21_V_per_m2": 2.88, "asymmetry": 0.02, "isotope": "2H", "quadrupole_coupling_size_MHz": 0.199, "highest_NQR_line_MHz": 0.15}, "H6": {"Vzz_1e21_V_per_m2": 2.68, "asymmetry": 0.08, "isotope": "2H", "quadrupole_coupling_size_MHz": 0.185, "highest_NQR_line_MHz": 0.143}, "H7": {"Vzz_1e21_V_per_m2": 2.82, "asymmetry": 0.04, "isotope": "2H", "quadrupole_coupling_size_MHz": 0.195, "highest_NQR_line_MHz": 0.148}, "H8": {"Vzz_1e21_V_per_m2": 2.04, "asymmetry": 0.09, "isotope": "2H", "quadrupole_coupling_size_MHz": 0.141, "highest_NQR_line_MHz": 0.109}, "H9": {"Vzz_1e21_V_per_m2": 2.22, "asymmetry": 0.16, "isotope": "2H", "quadrupole_coupling_size_MHz": 0.153, "highest_NQR_line_MHz": 0.121}, "H10": {"Vzz_1e21_V_per_m2": 2.75, "asymmetry": 0.05, "isotope": "2H", "quadrupole_coupling_size_MHz": 0.19, "highest_NQR_line_MHz": 0.145}, "H11": {"Vzz_1e21_V_per_m2": 3.5, "asymmetry": 0.07, "isotope": "2H", "quadrupole_coupling_size_MHz": 0.242, "highest_NQR_line_MHz": 0.185}, "H12": {"Vzz_1e21_V_per_m2": 2.86, "asymmetry": 0.04, "isotope": "2H", "quadrupole_coupling_size_MHz": 0.198, "highest_NQR_line_MHz": 0.15}, "B": {"Vzz_1e21_V_per_m2": 2.94, "asymmetry": 0.19, "Vzz_axis": "at 90° to its shortest bond (to O)", "isotope": "11B", "quadrupole_coupling_size_MHz": 2.89, "highest_NQR_line_MHz": 1.45}, "O1": {"Vzz_1e21_V_per_m2": -13.1, "asymmetry": 0.61, "isotope": "17O", "quadrupole_coupling_size_MHz": 8.11, "highest_NQR_line_MHz": 2.29}, "O2": {"Vzz_1e21_V_per_m2": -11.7, "asymmetry": 0.67, "isotope": "17O", "quadrupole_coupling_size_MHz": 7.25, "highest_NQR_line_MHz": 2.03}, "O3": {"Vzz_1e21_V_per_m2": 10.0, "asymmetry": 0.08, "isotope": "17O", "quadrupole_coupling_size_MHz": 6.22, "highest_NQR_line_MHz": 1.86}, "O4": {"Vzz_1e21_V_per_m2": 12.3, "asymmetry": 0.15, "isotope": "17O", "quadrupole_coupling_size_MHz": 7.61, "highest_NQR_line_MHz": 2.27}, "O5": {"Vzz_1e21_V_per_m2": 10.5, "asymmetry": 0.16, "isotope": "17O", "quadrupole_coupling_size_MHz": 6.48, "highest_NQR_line_MHz": 1.94}, "O6": {"Vzz_1e21_V_per_m2": -13.9, "asymmetry": 0.24, "isotope": "17O", "quadrupole_coupling_size_MHz": 8.63, "highest_NQR_line_MHz": 2.56}, "O7": {"Vzz_1e21_V_per_m2": -13.0, "asymmetry": 0.42, "isotope": "17O", "quadrupole_coupling_size_MHz": 8.08, "highest_NQR_line_MHz": 2.34}, "O8": {"Vzz_1e21_V_per_m2": 12.9, "asymmetry": 0.06, "isotope": "17O", "quadrupole_coupling_size_MHz": 7.99, "highest_NQR_line_MHz": 2.4}, "N": {"Vzz_1e21_V_per_m2": -2.36, "asymmetry": 0.75, "isotope": "14N", "quadrupole_coupling_size_MHz": 1.17, "highest_NQR_line_MHz": 1.1}}}, "ground_state": {"method": "r²SCAN+rVV10", "program": "dft", "energy_above_hull_meV_per_atom": 191, "magnetic_order": "none"}, "notes_on_the_results": {"notes": ["By Löwdin's projections, B's p orbital along the axis of Vzz holds 0.50 electrons, and the two across it 0.65 each on average. These counts move charge from anions to cations, so they compare only between sites with like neighbours, and to about 0.03 electron. In our tests an imbalance of under 0.2 electron followed the gradient poorly.", "Where the asymmetry is near 1, Vzz's sign and axis say little."]}, "run_times": {"this_property": ["r²SCAN+rVV10 single point with electric field gradients (72 atoms, 72 k-points): 32 s on 16 vCPUs (Intel Xeon).", "r²SCAN+rVV10 single point (72 atoms, 72 k-points): 66 s on 16 vCPUs (Intel Xeon).", "Together these used 26 vCPU-minutes."]}}